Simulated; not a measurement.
{"formula": "HoNiC2", "space_group": "Amm2", "property": "thermal expansion", "method": {"name": "the quasi-harmonic approximation to first order (Grüneisen's relation), by finite displacements in r²SCAN", "program": "Our DFT code for the forces and stresses, with our own scripts for the phonons and their sums", "known_error": "In our test of r²SCAN on 24 metals, mostly elements, the mean coefficient near 300 K was typically 10% from the measured one, and nine in ten were within 27%, while along an axis r²SCAN and PBEsol differed by up to 7 × 10⁻⁶/K in seven metals, and by 17 in a layered one."}, "notes": ["The phonons are frozen waves at 2 special wavevectors, in supercells of up to 16 atoms, with the crystal pulled and pushed by up to 0.8%.", "The modes and the stiffness are kept as at 0 K, so above 300 K a real crystal's coefficient usually rises further than these do.", "The full quasi-harmonic approximation, which lets the crystal soften as it swells and here, as a simplification, takes each frequency as a straight line in the strain, is no surer than the first order.", "In our test, a finer set of wavevectors typically moved the Grüneisen parameter of a group of modes by under 0.1, but by up to 0.4, and its mean frequency by up to 6%.", "The listed modes are at the volume of 0 K, and their Grüneisen parameters are for pressure from all sides. A single mode's is less sure than a group's, above all at a low frequency.", "In a metal the axes are much less sure than their mean.", "Left out are defects, melting and other changes of phase, and any anharmonicity beyond the modes' shift with strain.", "A mean coefficient is over the directions, and at one temperature unless a range is named. The bulk moduli are Reuss's bound. Those at 0 and 300 K are the static lattice's at those temperatures' volumes, so they have only the softening that comes from swelling. The modes are grouped by frequency, and their Grüneisen parameters are weighted by heat capacity. Those, the thermal pressures and any compliances are at the volume of 0 K with zero-point motion, and the mean coefficient is the thermal pressure over three times the modulus there.", "Wavevectors q are in the reciprocal axes of the conventional cell.", "Our tests of these vibrations against measurement had no crystal with a partly filled 4f shell in the core.", "The remaining notes are on the crystal's structure and ground state.", "Ho is calculated as trivalent, with its 4f electrons held in the core, so their moment and levels are left out. Its PAW file is pslibrary's, regenerated with an added f projector that was set by agreement with VASP."], "caution": "Some of these results are doubtful; see the notes after them.", "structure": {"cell": {"a": 3.558, "b": 4.472, "c": 5.96}, "sites": [["Ho", "2a", 0, 0, 0], ["Ni", "2b", 0.5, 0, 0.3906], ["C", "4e", 0.5, 0.153, 0.7001]], "relaxed_in": "r²SCAN", "starting_structure": "a measured one from the Crystallography Open Database"}, "values": {"mean_linear_expansion_at_300_K_1e-6_per_K": 7.8, "expansion_by_axis_at_300_K_1e-6_per_K": {"a": 11.0, "b": 2.7, "c": 9.6}, "thermal_pressure_by_axis_at_300_K_MPa_per_K": {"a": 3.5, "b": 3.4, "c": 4.6}, "compliances_at_0_K_per_TPa": {"S11": 4.98, "S22": 3.1, "S33": 3.88, "S12": -0.43, "S13": -1.02, "S23": -1.38}, "mean_linear_expansion_by_temperature_1e-6_per_K": {"100 K": 4.0, "200 K": 6.5, "300 K": 7.8, "400 K": 8.4, "500 K": 8.8, "700 K": 9.1, "1000 K": 9.4, "1300 K": 9.5}, "mean_linear_expansion_from_300_to_1000_K_1e-6_per_K": 8.9, "fully_quasi_harmonic_expansion_at_300_K_1e-6_per_K": 8.0, "mean_gruneisen_parameter_at_300_K": 1.4, "mean_frequency_by_half_of_the_modes_cm-1": {"lower": 164, "upper": 613}, "gruneisen_parameter_by_half_of_the_modes": {"lower": 1.5, "upper": 1.2}, "part_of_mean_expansion_by_half_of_the_modes_1e-6_per_K": {"lower": 5.2, "upper": 2.5}, "thermal_pressure_at_300_K_MPa_per_K": 3.7, "zero_point_swelling_percent_of_volume": 0.64, "volume_at_300_K_Å3_per_atom": 11.98, "density_at_300_K_g_per_cm3": 8.58, "static_bulk_modulus_GPa": 164, "bulk_modulus_at_0_K_GPa": 160, "bulk_modulus_at_300_K_GPa": 157, "heat_capacity_at_constant_pressure_at_300_K_J_per_K_mol_atoms": 19.2, "specific_heat_at_300_K_J_per_g_K": 0.31, "electrons_part_of_heat_capacity_J_per_K_mol_atoms": 0.2, "calculated_wavevectors": [{"at": "q = (1/4, 1/2, 0)", "percent_of_zone": 50.0, "modes_as_cm-1_and_gruneisen_parameter": [[100, 1.0], [110, 1.6], [126, 2.4], [173, 1.23], [232, 1.3], [277, 1.3], [297, 1.64], [378, 0.64], [488, 1.41], [576, 1.37], [619, 1.39], [1311, 0.32]]}, {"at": "q = (1/4, 0, 1/2)", "percent_of_zone": 50.0, "modes_as_cm-1_and_gruneisen_parameter": [[95, 0.9], [101, 1.7], [126, 2.4], [174, 1.22], [205, 1.65], [243, 1.47], [306, 1.53], [379, 0.39], [498, 1.15], [556, 1.67], [614, 1.46], [1337, 0.29]]}]}, "measured": ["Measured: volume 11.90 Å³/atom (diffraction)."], "ground_state": {"method": "r²SCAN", "program": "our DFT code", "energy_above_hull_meV_per_atom": 0, "magnetic_order_without_4f_moments": "none"}, "notes_on_the_results": {"notes": ["The wavevectors were chosen by the learned potential PET-OMat, which gives 8.0 × 10⁻⁶/K for the mean coefficient at 300 K, on a structure that the potential relaxed and DFT didn't. In our tests such a set typically missed a denser one's mean coefficient by 1%, and one time in ten by 4%, and an axis by three times as much.", "No mode at these wavevectors has a negative Grüneisen parameter.", "In DFT the crystal has no imaginary mode at the wavevectors that were calculated for these numbers, near the volume that zero-point motion gives it. The electrons are smeared by 0.25 eV, which can hide an instability that comes from states near the Fermi level. The crystal is stable throughout the zone in the learned potential PET-OMat, on a structure that the potential relaxed and DFT didn't.", "The expansion and the heat capacity lack the part of the 4f electrons that are held in the core.", "In its harmonic spectrum, by frozen waves, a mode at Γ or on the zone's boundary is too soft, beside the calculation's noise, to be sure of its frequency or that it's real."]}, "run_times": {"this_property": ["The learned potential PET-OMat, relaxation, and quasi-harmonic phonons in supercells (4-atom unit cell): 82 s on 4 vCPUs (AMD EPYC).", "Our DFT code, r²SCAN single point, 22 runs (4 atoms, 2,704 k-points): 23 to 38 s each on 4 vCPUs (Intel Xeon), summing to 11 min.", "Our DFT code, r²SCAN single point, 78 runs (16 atoms, 168 k-points): 9 to 90 s each on 16 vCPUs, summing to 36 min.", "Together these used 10 vCPU-hours."]}}